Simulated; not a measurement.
{"formula": "La2PdAu3As4", "space_group": "P-4m2", "property": "relaxed structure and formation energy", "method": {"name": "r²SCAN", "program": "our DFT code", "known_error": "On compounds other than oxides and halides in our tests, it missed measured formation enthalpies by 0.06 eV per atom and volumes by 1.6% on average. Its competing phases and elements may have used any of our builds. Put on one zero, their energies agreed within 0.13 meV per atom in nine of ten, but about one magnetic run in fifty ended in another state."}, "notes": ["The values with spin–orbit coupling rest on a further run, with no atom moved. All the others leave it out. In our tests on six compounds, our DFT code and VASP differed by 0.01 eV per atom on average in the coupling's effect on the formation energy.", "The hull is built from a list of measured and predicted phases of these elements, in the same method. Most of those were relaxed by a learned potential and then loosely by DFT, which in a few left the potential's cell as it was.", "In our tests the cohesive energies of 22 transition metals missed by 0.4 eV per atom on average, and a compound carries its elements' errors in proportion.", "The states at the Fermi level are averaged over about 0.1 eV.", "A label such as Au1 counts that element's sites, in the structure's order.", "Our list of phases has no other structure of this formula, so none was compared."], "structure": {"cell": {"a": 4.564, "c": 10.239}, "sites": [["La", "2g", 0, 0.5, 0.2437], ["Pd", "1a", 0, 0, 0], ["Au", "1b", 0.5, 0.5, 0], ["Au", "2g", 0, 0.5, 0.6296], ["As", "1c", 0.5, 0.5, 0.5], ["As", "1d", 0, 0, 0.5], ["As", "2g", 0, 0.5, 0.8732]], "relaxed_in": "r²SCAN", "before_relaxation": {"source": "a calculated one from the Alexandria database", "space_group": "P-4m2", "cell": {"a": 4.483, "c": 10.8}, "sites": [["La", "2g", 0, 0.5, 0.2358], ["Pd", "1a", 0, 0, 0], ["Au", "1b", 0.5, 0.5, 0], ["Au", "2g", 0, 0.5, 0.6369], ["As", "1c", 0.5, 0.5, 0.5], ["As", "1d", 0, 0, 0.5], ["As", "2g", 0, 0.5, 0.8699]]}}, "values": {"formation_energy_eV_per_atom": -0.714, "energy_above_hull_meV_per_atom": 125, "cohesive_energy_eV_per_atom": 4.08, "band_gap_eV": 0.0, "states_at_fermi_level_per_eV_per_atom": 0.3, "unenhanced_sommerfeld_coefficient_mJ_per_K2_per_mol_of_atoms": 0.71, "density_g_per_cm3": 9.93, "volume_Å3_per_atom": 21.33, "magnetic_order": "none", "formation_energy_with_spin_orbit_eV_per_atom": -0.724, "band_gap_with_spin_orbit_eV": 0.0, "states_at_fermi_level_with_spin_orbit_per_eV_per_atom": 0.31, "dimensions_of_bonding": 3, "is_polar": false, "nearest_neighbours_Å": {"Au–As": 2.49, "Pd–As": 2.63, "La–Pd": 3.38}, "neighbours": {"La": "2 Pd at 3.38 Å, 6 Au (2 at 3.38 and 4 at 3.48 Å) and 8 As (4 at 3.44 and 4 at 3.48 Å) [1 more As at 3.79 Å]", "Pd": "4 As at 2.63 Å, 4 Au at 3.23 Å and 4 La at 3.38 Å [PdAs₄ tetrahedron, angles 104 to 121°]", "Au1": "4 As at 2.63 Å, 4 Pd at 3.23 Å and 4 La at 3.38 Å [AuAs₄ tetrahedron, angles 104 to 121°]", "Au2": "5 As (1 at 2.49 and 4 at 2.64 Å) and 4 La at 3.48 Å [distorted AuAs₅ square pyramid]", "As1 and As2": "4 Au at 2.64 Å and 4 La at 3.48 Å", "As3": "3 Au (1 at 2.49 and 2 at 2.63 Å), 2 Pd at 2.63 Å and 4 La at 3.44 Å"}, "lowest_mixture_of_other_formulas": [{"formula": "LaAs", "space_group": "Fm-3m", "share_of_atoms": 0.4, "formation_energy_eV_per_atom": -1.838, "structure_is_from": "the Materials Project"}, {"formula": "PdAs2", "space_group": "Pa-3", "share_of_atoms": 0.3, "formation_energy_eV_per_atom": -0.345, "structure_is_from": "the Materials Project"}, {"formula": "Au", "share_of_atoms": 0.3}], "energy_above_that_mixture_meV_per_atom": 125}, "notes_on_the_results": {"notes": ["DFT reaches this structure both by itself and after a learned potential has taken the relaxation's first steps. No distortion of lower symmetry was looked for, except any that an order of spins or orbitals brings, so the crystal may be unstable against one.", "Through its 8 As, La shares faces with 4 La and 5 Au, edges with 4 La, 2 Pd and 2 Au, and corners with 4 La, 4 Pd and 8 Au. Through its 4 As, Pd shares edges with 4 La and 4 Au, and corners with 8 La, 4 Pd (Pd–As–Pd 121°) and 4 Au. Through its 4 As, Au1 shares edges with 4 La and 4 Pd, and corners with 8 La and 8 Au (Au–As–Au 120 to 121°). Through its 5 As, Au2 shares faces with 5 La, edges with 4 Au, and corners with 4 La, 2 Pd and 6 Au (Au–As–Au 120°).", "The formation energy is relative to double hcp La, fcc Pd (ferromagnetic in r²SCAN, unlike the real metal; the moments lower that metal by about 10 meV per Pd atom), fcc Au and black As (not its usual form).", "No lower state came from starting with parallel or opposed spins."]}, "run_times": {"relaxation_and_ground_state": ["The learned potential PET-MAD, first guess at the structure, which DFT may not use (10 atoms): 20 s on 4 vCPUs (AMD EPYC).", "Our DFT code, r²SCAN single point, 9 runs: from 20 s (10 atoms, 75 k-points, spin-polarised) to 65 s (20 atoms, 72 k-points, spin-polarised, light settings) on 4 vCPUs (Intel Xeon), summing to 4.7 min.", "Our DFT code, r²SCAN single point, 2 runs (20 atoms, 72 k-points, spin-polarised, light settings): 36 to 55 s each on 16 vCPUs (Intel Xeon).", "Our DFT code, r²SCAN relaxation, 2 runs (10 atoms, 7 steps): 23 s (192 k-points) and 31 s (196 k-points) on 16 vCPUs (Intel Xeon).", "Our DFT code, r²SCAN relaxation (10 atoms, 72 k-points, 5 steps): 20 s on 4 vCPUs (Intel Xeon).", "Our DFT code, r²SCAN single point with band energies (10 atoms, 216 k-points, bands at 121 k-points): 22 s on 16 vCPUs (Intel Xeon).", "Our DFT code, r²SCAN single point with density of states (10 atoms, 147 k-points, 1,176-point k-mesh for the density of states): 16 s on 16 vCPUs (Intel Xeon).", "Our DFT code, r²SCAN+SOC single point with density of states (10 atoms, 147 k-points, 1,176-point k-mesh for the density of states): 52 s on 16 vCPUs (Intel Xeon).", "Together these used 84 vCPU-minutes."]}}